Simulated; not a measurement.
{"fragment": "HI", "formula": "HI", "covered_by": "C2H5*, 6 in the cell, or 5.9 a nm²", "face": "Ru(0001)", "about": "Part of a network of reactions for the thermal atomic layer deposition of Ru on itself. The slab was cut from the crystal at rev-vdW-DF2's lattice (a = 2.711, c = 4.276 Å), and is 6.4 Å thick, with its lowest 50% of atoms held. In rev-vdW-DF2's tests of this slab with Cl, CO and an adatom, a finer k-mesh than the energies' moved an energy of adsorption by up to 0.01 eV (0.5%), a wider cell (where the site was the same) by 0.01 eV (0.6%), and more held layers by 0.07 eV (3.3%), where the percentages are of those energies' mean size.", "method": "Plane-wave PAW DFT in our DFT code. rev-vdW-DF2 made the structures and vibrations, from starts that learned potentials proposed, and r²SCAN+rVV10, optB88-vdW and RPBE are single points on those structures. optB88-vdW is close kin to rev-vdW-DF2, so their agreement shows little. RPBE has no dispersion, so it binds large fragments too weakly, to the slab and to each other. A star marks what is adsorbed. Energies are electronic, with no zero-point energy unless they say so. PET-MAD ran with D3 dispersion. The slab is Ru64, with its lowest 32 atoms held, in a cell of 1.02 nm² by 25 Å, with a dipole correction. Its k-mesh is 2×2 shifted for structures and 3×3 shifted for energies, which are extrapolated from a Gaussian smearing of 0.2 eV. Each energy had a search for lower electronic states. rev-vdW-DF2's also tested for a magnet, and the other methods have spin only where it found one. In a bond or a structure the slab's atoms are marked (s) and the layer's (l), and z is from the slab's highest atom under the layer alone. Atoms count as bonded within 1.22 times the sum of their covalent radii plus 0.1 Å, and hollows of different stacking aren't told apart. Wavenumbers are with the slab held still, so by the reduced mass the stretch of a bond to one of its atoms is too low, by up to about half where that atom is much the lighter. The layer is held still too, so the stretch of a heavy atom's bond to one of its light atoms can be several times too low. The layer's copies are spectators, and whatever the equation names is added to them. Every structure has that same count, which stay whole on the slab but are arranged anew, and its energy is taken against the layer alone, as its own search arranged it, which needn't be the lowest way. What is added can squeeze the spectators into the rest of a small cell, which can cost more than on a wide face at this coverage. Only a metal atom that is added, bare or in a complex, may bond to spectators, and not if one of its ligands is their like. Any other bond to one counts as another species, and so as another step. Whether such a layer would form, or last at a process's temperature, isn't tested here.", "the_layer_alone_in_rev-vdW-DF2": {"copies_by_their_bonds": {"C to 3 Ru; H to 1 Ru": 2, "C to 1 Ru": 2, "C to 3 Ru; H to 1 Ru (×2)": 1, "C to 2 Ru; H to 1 Ru": 1}}, "known_errors": ["Against 9 binding energies of H, O and small molecules on Ru, Rh and Ir, derived from measurements, the mean absolute error was 0.33 eV (29% of the mean size) in rev-vdW-DF2, 0.49 (43%) in r²SCAN+rVV10, 0.33 (29%) in optB88-vdW and 0.29 (25%) in RPBE. In rev-vdW-DF2, all of them were too strong. RPBE's error is mostly that of NH₃ and two alkanes, which it binds too weakly or not at all. In rev-vdW-DF2, 7 differences between them of over 0.2 eV (0.61 on average) were 25% off, and 100% had the right sign. So rev-vdW-DF2 missed our pass mark (0.2 eV and 25%, with differences under 50% off and 85% right in sign). Trends between faces are barely tested. No measured case had a halogen, a precursor or a large ligand, or was on Mo or a compound.", "That check is of clean faces. Among spectators only two values were checked, water's binding among O on Ru and CO's barrier to burning among O on Rh (with 0.44 of a layer, against the measured 0.5), and the mean absolute error was 0.18 eV (20% of the mean size) in rev-vdW-DF2, 0.33 (37%) in r²SCAN+rVV10, 0.18 (21%) in optB88-vdW and 0.27 (30%) in RPBE. These are too few for a pass.", "A lower arrangement may exist. A fragment that is no step's reactant has seldom had such a start.", "Of 161 random states and tops on covered faces, a search twice as long from another seed found one lower by over 0.1 eV for 29 (18%), by 1.12 eV at most, and only a higher one for 25. It found one for 1 of the 2 that had none.", "In 14 random cases with no spin in the narrower cells, VASP's r²SCAN+rVV10 gave the saddles' heights over their two ends within 0.008 eV of this program's on average (1.0% of their mean size), and 0.04 eV at worst."], "search": "The learned potential PET-MAD relaxed 72 starts, and then 32 changes to the lowest. Some were set aside, as it broke up (17 starts); a spectator rose out of contact with the slab (1 start). Another learned potential relaxed the lowest again. DFT relaxed 5 of the proposed structures.", "reaction": "HI(g) → HI*", "its_energy_eV": {"covered": {"rev-vdW-DF2": -0.25, "r²SCAN+rVV10": -0.29, "optB88-vdW": -0.31, "signs": "differ, but only by RPBE's"}, "clean": {"rev-vdW-DF2": -0.78, "r²SCAN+rVV10": -0.9, "optB88-vdW": -0.77, "RPBE": -0.17}}, "rise_from_the_clean_face_eV": {"rev-vdW-DF2": 0.52, "r²SCAN+rVV10": 0.6, "optB88-vdW": 0.46, "signs": "agree"}, "in_rev-vdW-DF2": {"bonded": "it lies clear of the slab", "bonded_on_the_clean_face": "I to 1 Ru", "bonds_to_the_slab_Å": "none, and the nearest contact is 4.32 Å", "own_bonds_Å": {"I1–H2": 1.65}, "bader_charge_e": -0.03, "bader_charges_e": {"I1": -0.02, "H2": -0.02}, "work_function_eV": {"the_layer_alone": 3.65, "with_it": 3.99}, "wavenumbers_cm-1": "6 23 40 235 357 2002", "to_the_nearest_spectators_Å": ["H2–C(l) 2.28", "I1–H(l) 3.19", "I1–H(l) 3.90"], "structure_Å": "I1 0.00 0.00 5.85; H2 -0.17 0.28 4.23; C(l) -0.10 1.16 2.13; H(l) -0.16 -2.50 3.87; H(l) 2.32 -1.16 2.93"}, "notes": ["HI* is bound differently on the clean face (I to 1 Ru), so the two faces' values are of unlike states."], "doubts": ["Some of these results are doubtful; see the notes after them."], "notes_on_the_results": {"doubts": ["In rev-vdW-DF2 2 of 3 starts of HI* on the clean face didn't stay as they were. The lowest of those became H* + I*, 2.30 eV below the given state, which may be short-lived."]}, "run_times": ["a search for a fragment's layers with the learned potential PET-MAD (141 atoms): 2,943 s on 16 vCPUs (AMD EPYC).", "anneals by molecular dynamics, and relaxations with a learned potential, and not DFT (106 atoms): 96 s on one shared H100.", "relaxations with a learned potential, and not DFT, 2 runs (106 to 108 atoms): 2 to 3 s each on one shared H100.", "rev-vdW-DF2 relaxation of a slab in our DFT code, 9 runs (106 to 108 atoms): 75 to 574 s each on 16 vCPUs (AMD EPYC, Intel Xeon).", "rev-vdW-DF2 single point on a slab in our DFT code, with a search for lower electronic states, 3 runs (106 to 108 atoms): 28 to 516 s each on 16 vCPUs (AMD EPYC, Intel Xeon).", "a search for a fragment's poses with the learned potential PET-MAD (66 atoms): 152 s on 16 vCPUs (AMD EPYC).", "a search for a fragment's poses among spectators with the learned potential PET-MAD (108 atoms): 662 s on 16 vCPUs (Intel Xeon).", "r²SCAN+rVV10 single point on a slab in our DFT code, with a search for lower electronic states, 2 runs (106 to 108 atoms): 183 to 189 s each on 16 vCPUs (AMD EPYC).", "optB88-vdW single point on a slab in our DFT code, with a search for lower electronic states, 2 runs (106 to 108 atoms): 52 to 112 s each on 16 vCPUs (AMD EPYC, Intel Xeon).", "RPBE single point on a slab in our DFT code, with a search for lower electronic states, 2 runs (106 to 108 atoms): 40 to 72 s each on 16 vCPUs (AMD EPYC).", "rev-vdW-DF2 force constants of an adsorbate by finite differences in our DFT code (108 atoms): 207 s on 16 vCPUs (AMD EPYC)."]}